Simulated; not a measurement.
{"formula": "CeAm2O4", "space_group": "Pbam", "property": "band gap", "method": {"name": "HSE06, without phonons or spin–orbit coupling", "program": "our DFT code", "known_error": "We have no test on such magnets, and in our tests on four magnetic dioxides of actinides HSE06 missed the measured gap by 0.3 eV on average."}, "notes": ["The least direct gap is taken within one spin.", "With americium this gap may depend on the code: in our one test, of its diiodide, VASP's was 0.4 eV narrower than our DFT code's.", "HSE06 with spin–orbit coupling isn't set up here for magnets.", "Spin–orbit coupling, which is left out, splits a partly filled f shell, and may change this gap markedly.", "Coordinates of k are in the reciprocal axes of the conventional cell.", "The remaining notes are on the crystal's structure and ground state.", "Nearly all the compounds of Am from which the hull is built are copies of like elements' compounds, so a missing competing phase is likelier than usual.", "A partly filled 5f shell has several states in r²SCAN, and a calculation can end in one that is up to 0.1 eV per atom above the lowest, with another gap and another ranking of the magnetic orders. In our tests against measurement, r²SCAN bound trivalent americium too weakly, by about 0.8 eV for each Am atom, and tetravalent by 0.4. So it can make americium divalent where it really isn't.", "The ground state's moments on americium are the spins alone, without the orbital moments that spin–orbit coupling brings. In trivalent americium, the usual kind, the orbital moment cancels the spin, so americium may really have no moment.", "r²SCAN+U can choose the wrong magnetic order, or give one to a crystal that really has none."], "caution": "Some of these results are doubtful; see the notes after them.", "structure": {"cell": {"a": 5.98, "b": 10.328, "c": 3.64}, "sites": [["Ce", "2a", 0, 0, 0], ["Am", "4h", 0.0505, 0.325, 0.5], ["O", "4g", 0.1647, 0.7875, 0], ["O", "4h", 0.2523, 0.0308, 0.5]], "relaxed_in": "r²SCAN+U (U = 1 eV on Ce)", "starting_structure": "a guess, made by putting other elements into another crystal's structure, with its cell estimated from like compounds, by learned potentials and a fit to DFT's volumes"}, "values": {"band_gap_eV": 0.5, "gap_type": "indirect", "valence_top_at": "zone-boundary point k = (0, 0, 0.5)", "conduction_bottom_at": "zone-boundary point k = (0.5, 0, 0.5)", "least_direct_gap_eV": 0.59, "least_direct_gap_at": "zone-boundary point k = (0.5, 0, 0.5)", "band_gap_with_spin_orbit_eV": null, "sizes_of_the_largest_moments_within_atomic_spheres_μB": {"Am": 5.72, "Ce": 0.94}}, "ground_state": {"method": "r²SCAN+U", "program": "our DFT code", "energy_above_hull_meV_per_atom": 2, "band_gap_eV": 0.0, "band_gap_with_spin_orbit_eV": 0.0, "magnetic_order": "ferromagnetic", "kind_of_order_is_decided_in_this_method": false}, "notes_on_the_results": {"notes": ["Both edges belong to the majority spin.", "HSE06's state is the lower of two that were found with the d or f orbitals filled differently, by 12 meV per atom.", "The structure was relaxed as a metal's, since r²SCAN+U leaves it no gap.", "The remaining notes are on the crystal's structure and ground state.", "Two compounds that might be among its lowest competing phases, Ce₁₅AmO₂₄ (structure by analogy, space group C2, with 40 atoms in its primitive cell) and Ce₅Am₁₁O₂₄ (structure by analogy, space group P1, with 40 atoms in its primitive cell), went uncalculated, so the energy above the hull may be too low.", "The magnetic order is undecided, since the lowest states are too close to rank with confidence.", "r²SCAN puts the filled 5f levels of americium too high and the empty ones too low, which can close a gap, and then makes its magnetic order unreliable. Such salts are usually insulators, so the real crystal may well have a gap."]}, "run_times": {"this_property": ["Our DFT code, HSE06 single point with band energies, 3 runs (14 atoms, 72 k-points, spin-polarised): from 43 min (bands at 12 k-points) to 51 min (bands at 7 k-points) on 16 vCPUs (Intel Xeon), summing to 2.3 h.", "Our DFT code, PBEsol+U single point, with its SCF unconverged (14 atoms, 18 k-points, spin-polarised): 1.9 min on 4 vCPUs (Intel Xeon).", "Our DFT code, PBEsol+U single point, 2 runs (14 atoms, 18 k-points, spin-polarised): 53 to 80 s each on 4 vCPUs (Intel Xeon).", "Our DFT code, PBEsol+U search for the lowest filling of the orbitals (14 atoms, 18 k-points, spin-polarised, light settings): 4.1 min on 4 vCPUs (AMD EPYC).", "Together these used 38 vCPU-hours."]}}